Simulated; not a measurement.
{"formula": "AgCrHfSe4", "space_group": "Imma", "property": "refractive index and optical absorption", "method": {"name": "r²SCAN by independent particles, moved to HSE06's gap, without excitons, local fields, phonons or spin–orbit coupling", "program": "dft", "known_error": "We have no test on magnets, and in our tests on 54 other crystals with direct gaps over 1.2 eV, it missed the refractive index measured below the gap by 3% on average."}, "notes": ["In a magnet one shift for all transitions is crude, and those within an ion's own shell, which colour many such crystals, are missing.", "Spin–orbit coupling, which is left out, narrows the band gap by an estimated 0.11 eV, and may move the onsets by as much.", "HSE06 can open a false gap in a magnetic chalcogenide, pnictide or intermetallic compound of V, Cr, Fe, Co or Ni that is really a metal, or make a real gap far too wide: in one of our tests three times the measured one.", "The onsets share the error of HSE06's gap. In our tests on 44 magnetic insulators of 3d metals, HSE06 missed the measured gap, mostly an edge of absorption, by 0.7 eV on average, and was usually too wide.", "The remaining notes are on the crystal's structure and ground state.", "With spin–orbit coupling a gap in r²SCAN is usually too narrow, so it needn't be nearer the real one than the gap without.", "r²SCAN can choose the wrong magnetic order, or give one to a crystal that really has none."], "caution": "The crystal's structure or ground state is in some doubt; see the notes after the results.", "values": {"refractive_index_at_long_wavelengths": 3.12, "electronic_permittivity": 9.75, "refractive_index_at_589_nm": 3.49, "refractive_index_at_589_nm_by_polarisation": {"along a": 3.36, "along b": 3.58, "along c": 3.53}, "birefringence_at_long_wavelengths": 0.085, "birefringence_at_589_nm": 0.218, "abbe_number": null, "onset_of_direct_absorption_at_1_per_μm_eV": 1.29, "onset_above_band_gap_eV": 0.11, "onset_of_direct_absorption_at_10_per_μm_eV": 1.79, "direct_absorption_at_589_nm_per_μm": 15, "efficiency_of_an_ideal_solar_cell_0.5_μm_thick_by_direct_absorption_percent": 30.1}, "structure": {"cell": {"a": 7.758, "b": 7.788, "c": 10.927}, "sites": [["Ag", "4e", 0, 0.25, 0.6349], ["Cr", "4c", 0.25, 0.25, 0.25], ["Hf", "4a", 0, 0, 0], ["Se", "8h", 0, 0.0323, 0.2433], ["Se", "8i", 0.2365, 0.25, 0.0128]], "relaxed_in": "r²SCAN", "starting_structure": "a calculated one, made by putting other elements into a structure from the Materials Project or the Crystallography Open Database and relaxing it with the learned potential PET-OMat"}, "ground_state": {"method": "r²SCAN", "program": "dft", "energy_above_hull_meV_per_atom": 10, "magnetic_order": "antiferromagnetic"}, "notes_on_the_results": {"notes": ["Every transition is moved up by 0.41 eV, which makes the least direct gap 1.18 eV, as in HSE06. That is also its band gap.", "The transition across r²SCAN's least direct gap is weak: its Kane energy 2|p|²/m is 0.45 eV, as a mean over polarisations (0.00 along a, 0.32 along b and 1.0 along c). That is summed over the 2 transitions within about 0.03 eV of the lowest. The first transition at that point whose mean Kane energy is 1 eV or more lies 1.18 eV higher.", "The polarisations' onsets lie close together: their spread, from where one reaches 1 per μm to where all do, is 0.05 eV.", "Up to 8 eV, the mean ε₂, smoothed by 0.1 eV, has a peak of 12 at 3.2 eV.", "Light of 589 nm lies above the direct gap, so the index there is the real part of a complex one, which we haven't tested and which can change fast with the wavelength. The mean index doesn't rise from 656 nm to 486, where it is 3.60 and 3.56, so it has no Abbe number.", "Sunlight (AM1.5G) offers 40.9 mA/cm² above the band gap of 1.18 eV, of which a film 500 nm thick on a mirror, with no reflection at its front, absorbs 36.9. With only the radiative loss of a perfect absorber with that gap, a film's efficiency would be 30.1%.", "The remaining notes are on the crystal's structure and ground state.", "The ground state's band edges weren't searched for again with spin–orbit coupling, so its gap with that may be too wide.", "Without a U, the gap in r²SCAN of a compound with moments on an open d shell can be several times too narrow."]}, "run_times": {"this_property": ["HSE06 single point with band energies, 2 runs (28 atoms, 12 k-points, bands at 7 k-points, spin-polarised): 98 s to 1.9 min each on 32 vCPUs (AMD EPYC).", "PBEsol+U single point, 6 runs (28 atoms, 4 k-points, spin-polarised): 19 to 29 s each on 4 vCPUs (AMD EPYC), summing to 2.4 min.", "PBEsol+U search for the lowest filling of the orbitals (28 atoms, 4 k-points, spin-polarised, light settings): 44 s on 4 vCPUs (AMD EPYC).", "r²SCAN single point with independent-particle optics (28 atoms, 64 k-points, 408 bands, k·p interpolation between the k-points, spin-polarised): 4.0 min on 16 vCPUs (AMD EPYC).", "r²SCAN single point with independent-particle optics (28 atoms, 64 k-points, 1 k-point for the optics, 81 empty bands, spin-polarised): 2.2 min on 16 vCPUs (AMD EPYC).", "Together these used 3.7 vCPU-hours."]}}